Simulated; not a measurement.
{"formula": "Fe4(PO4)3(OH)3", "space_group": "C2/c", "property": "magnetic ordering temperature, exchange couplings and magnons", "method": {"name": "r²SCAN+U (U = 2.5 eV on Fe) fit to collinear orders' energies, with a classical Monte Carlo", "program": "The DFT code and UppASD 6.0.2", "known_error": "On oxides and fluorides with a U it was mostly too low, and came within a quarter of the measured ordering temperature for 7 of 9 in our first test but only 1 of 11 in a second, where it gave 0.1 to 2 times the measured one, and it was far too high for a ferromagnetic iodide."}, "notes": ["These values belong to the calculated collinear order, which may well not be the real one, and another order would have others.", "The couplings are from the energies of collinear orders, with the relaxed crystal held. 24 runs were made, in cells of up to 100 atoms. The k-meshes have 12 to 24 points.", "The Curie–Weiss temperature is much rougher than an ordering temperature, and can have the wrong sign where couplings compete.", "A coupling's neighbours are the number of such pairs that an atom of its first site has, on average.", "With the same couplings, quantum spins S would have mean-field and Curie–Weiss temperatures (S + 1)/S times as large as these classical ones.", "With a U the couplings and magnons may still be too strong. Classical spins order too low, which can hide that in the temperature.", "An element's sites are numbered as they come in the structure.", "The remaining notes are on the crystal's structure and ground state.", "In our tests on oxides, the gap in r²SCAN with a U missed measured ones by 0.5 eV on average, and was about as often too wide as too narrow.", "r²SCAN+U can choose the wrong magnetic order, or give one to a crystal that really has none."], "structure": {"cell": {"a": 19.592, "b": 7.443, "c": 7.459, "beta": 102.51}, "sites": [["Fe", "8f", 0.0768, 0.2234, 0.158], ["Fe", "8f", 0.1692, 0.4871, 0.8562], ["H", "4e", 0, -0.0054, 0.25], ["H", "8f", 0.206, 0.2957, 0.1277], ["P", "4e", 0, 0.6172, 0.25], ["P", "8f", 0.1696, 0.1382, 0.5891], ["O", "4e", 0, 0.1251, 0.25], ["O", "8f", 0.0216, 0.2618, 0.9165], ["O", "8f", 0.0627, 0.4954, 0.2351], ["O", "8f", 0.1142, 0.004, 0.6148], ["O", "8f", 0.1394, 0.2593, 0.421], ["O", "8f", 0.1645, 0.3722, 0.1022], ["O", "8f", 0.1905, 0.26, 0.7581], ["O", "8f", 0.2341, 0.0408, 0.5548]], "relaxed_in": "r²SCAN+U (U = 2.5 eV on Fe)", "starting_structure": "a measured one from the Crystallography Open Database"}, "values": {"neel_temperature_K": 63, "mean_field_temperature_K": 226, "curie_weiss_temperature_K": -227, "model_keeps_the_order": null, "magnon_bandwidth_meV": null, "mean_spins_with_what_they_induce_μB": {"Fe1": 5.0, "Fe2": 5.0}, "chief_couplings": [{"pair": "Fe1–Fe2", "distance_Å": 2.99, "neighbours": 1, "spins": "parallel", "J_meV": 2.1}, {"pair": "Fe1–Fe2", "distance_Å": 3.74, "neighbours": 1, "spins": "opposed", "J_meV": -14.7}, {"pair": "Fe1–Fe2", "distance_Å": 5.24, "neighbours": 1, "spins": "opposed", "J_meV": -2.7}, {"pair": "Fe1–Fe2", "distance_Å": 5.26, "neighbours": 1, "spins": "opposed", "J_meV": 0.9}, {"pair": "Fe1–Fe2", "distance_Å": 5.68, "neighbours": 1, "spins": "parallel", "J_meV": -2.6}, {"pair": "Fe1–Fe2", "distance_Å": 5.76, "neighbours": 1, "spins": "parallel", "J_meV": -0.9}, {"pair": "Fe1–Fe1", "distance_Å": 3.57, "neighbours": 1, "spins": "opposed", "J_meV": -44.7}, {"pair": "Fe1–Fe1", "distance_Å": 4.75, "neighbours": 1, "spins": "parallel", "J_meV": 2.1}, {"pair": "Fe1–Fe1", "distance_Å": 5.0, "neighbours": 2, "spins": "opposed", "J_meV": -2.1}, {"pair": "Fe1–Fe1", "distance_Å": 5.34, "neighbours": 1, "spins": "parallel", "J_meV": -3.4}, {"pair": "Fe1–Fe1", "distance_Å": 5.56, "neighbours": 2, "spins": "opposed", "J_meV": 1.2}, {"pair": "Fe2–Fe2", "distance_Å": 3.73, "neighbours": 2, "spins": "opposed", "J_meV": -13.3}, {"pair": "Fe2–Fe2", "distance_Å": 4.91, "neighbours": 1, "spins": "parallel", "J_meV": -3.1}, {"pair": "Fe2–Fe2", "distance_Å": 5.34, "neighbours": 2, "spins": "opposed", "J_meV": -2.2}]}, "ground_state": {"method": "r²SCAN+U", "program": "dft", "energy_above_hull_meV_per_atom": 0, "magnetic_order": "antiferromagnetic"}, "notes_on_the_results": {"notes": ["They are fitted to E = −Σ J e·e over pairs of unit vectors, so a positive J favours parallel spins. There are 16 couplings, out to 5.8 Å, which take in those of longer bonds. Of the couplings, 2 are too small to tell from none, and taken as none. The fit misses the energies by 0.38 meV per spin, where those energies span 56 meV per spin.", "All of one atom's couplings add up to: Fe1 +60.3, Fe2 +43.2 meV. In such a sum each counts as positive where it favours this order. In the model, parallel spins lie 55 meV per spin above this order, with the structure held.", "Cooled in UppASD, the model ends in a spiral or canted state, 0.03 meV per spin below this order. That gain is 0.1% of the cooled state's energy. In that state the Fe1–Fe2 pairs at 3.74 Å that are opposed in this order have a mean cosine of −0.91, and the Fe1–Fe2 pairs at 5.68 Å that are parallel in this order have a mean cosine of +0.48. The gain is under twice what the fit misses its own energies by, so it doesn't show which state is really lower.", "In a classical Monte Carlo (UppASD) the cooled state orders at 63 K, against 226 K in mean field. That state isn't the collinear order that was calculated, but is nearly level with it and has no net moment either, so its temperatures are taken for the crystal's."]}, "run_times": {"this_property": ["r²SCAN+U single point, 24 runs (spin-polarised): from 13 s (50 atoms, 24 k-points) to 52 s (100 atoms, 12 k-points) on 16 vCPUs (AMD EPYC), summing to 12 min.", "UppASD, classical Heisenberg Monte Carlo temperature scan with the model's ground state and spin waves (8 spins and 48 couplings per cell, supercells of some thousands of spins): 41 s on 16 vCPUs (AMD EPYC).", "Together these used 3.3 vCPU-hours."]}}